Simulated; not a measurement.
{"formula": "OsBr3Cl", "space_group": "Cc", "property": "effective masses", "method": {"name": "r²SCAN+rVV10 without spin–orbit coupling or phonons, as the bare bands' conductivity masses, averaged over each edge's carriers at 300 K", "program": "The DFT code and BoltzTraP2 26.3.1"}, "notes": ["A carrier's mass is the harmonic mean over directions.", "The distance to the next band is the least at one k-point, among the states within 0.1 eV of the edge.", "The masses are averaged over magnetic domains.", "Spin–orbit coupling on its heavy atoms can change the masses markedly.", "The moments are held in their order, which a real crystal may have lost at 300 K. Another order, even of nearly the same energy, can halve or double a heavy mass.", "Values are capped at 50 mₑ. A heavier mass is only rough, and the interpolation's noise can make it far too light.", "The remaining notes are on the crystal's structure and ground state.", "Without a U, the gap in r²SCAN+rVV10 of a compound with moments on an open d shell can be several times too narrow.", "The magnetic orders were compared without spin–orbit coupling, which is strong on Os, and can change which is lowest.", "r²SCAN+rVV10 can choose the wrong magnetic order, or give one to a crystal that really has none."], "caution": "Some of these results are doubtful; see the notes after them.", "structure": {"cell": {"a": 7.191, "b": 14.333, "c": 6.245, "beta": 123.47}, "sites": [["Os", "4a", 0, 0.068, 0], ["Br", "4a", 0.2345, 0.0621, 0.478], ["Br", "4a", 0.2506, 0.1815, 1.0008], ["Br", "4a", 0.2717, 0.4365, 0.0167], ["Cl", "4a", 0.2692, 0.3257, 0.495]], "relaxed_in": "r²SCAN+rVV10", "starting_structure": "a calculated one from the Alexandria database"}, "values": {"electron_mass_mₑ": 8.4, "electron_masses_by_direction_mₑ": {"along c": 3.3, "along b": 23, "normal to the bc plane": "over 50"}, "electron_density_of_states_mass_mₑ": 9.2, "effective_density_of_conduction_states_at_300_K_per_cm3": 7e+20, "distance_to_the_next_conduction_band_of_its_spin_eV": 0.08, "hole_mass_mₑ": 4.8, "hole_masses_by_direction_mₑ": {"at 2° from c": 2.4, "along b": 6.2, "at 2° from the normal to the bc plane": 23}, "hole_density_of_states_mass_mₑ": 4.8, "effective_density_of_valence_states_at_300_K_per_cm3": 2.7e+20, "distance_to_the_next_valence_band_of_its_spin_eV": 0.04}, "ground_state": {"method": "r²SCAN+rVV10", "program": "dft", "energy_above_hull_meV_per_atom": 45, "magnetic_order": "antiferromagnetic"}, "notes_on_the_results": {"notes": ["Electrons: 3.28 mₑ along c, 22.9 along b and 110 normal to the bc plane, with a harmonic mean of 8.40. Their density-of-states mass, with all bands and valleys, is 9.23 mₑ. At the edge's own wavevector, the next band of its spin lies 0.23 eV higher. Among the states within 0.1 eV of the edge, that vertical distance falls to about 0.08 eV.", "HSE06 puts a band edge in another valley, so the masses may differ from these.", "The gap of these bands, 0.19 eV, is well under HSE06's, 0.98, so their edges may be other states than the real ones, or have other shapes.", "The magnetic cell is twice as large as the crystal's primitive cell. That folds the bands, so the next band can be the same one, brought from another wavevector.", "The remaining notes are on the crystal's structure and ground state.", "In its magnetic order, a distortion shifts atoms by up to 0.01 Å, which is averaged out in the structure that is given.", "By the formula's charges, its Os has four 5d electrons, and in an octahedron spin–orbit coupling usually leaves such an ion with no moment (J = 0). So the real crystal may well have no moments on Os, and no order of them. In our tests K₂OsBr₆ and Ba₂YIrO₆ kept their moments even with the coupling, though both are really non-magnetic (Warzanowski et al., doi:10.1103/PhysRevB.108.125120, 2023; and Hammerath et al., arXiv:1707.06027, 2017)."], "on_the_method": {"known_error": "We have no test on magnets or on bands as narrow as its electrons' and holes', whose masses depend strongly on the functional, and whose real carriers often hop as small polarons."}}, "run_times": {"this_property": ["r²SCAN+rVV10 single point with band energies, 6 runs (20 atoms, 80 k-points, spin-polarised): from 42 s (bands at 1 k-point) to 4.6 min (bands at 320 k-points) on 16 vCPUs, summing to 11 min.", "BoltzTraP2, band interpolation and Boltzmann transport (20 atoms, 14 bands, 358 irreducible k-points): 12 s on 4 vCPUs (Intel Xeon).", "Together these used 3.1 vCPU-hours."]}}